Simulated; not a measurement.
{"formula": "RbSrNpBr6", "space_group": "P-31c", "property": "relaxed structure and formation energy", "method": {"name": "r²SCAN+U (U = 1 eV on Np)", "program": "dft", "known_error": "On 18 oxides and halides of Np and Pu in our tests, each left out of the fit of its elements' energies, it missed measured formation enthalpies by 0.04 eV per atom on average, but, partly against estimated enthalpies, it put some halides 0.05 to 0.27 too low."}, "notes": ["A learned potential took the relaxation's first steps, and DFT finished it. No distortion of lower symmetry was looked for, except any that an order of spins or orbitals brings, so the crystal may be unstable against one.", "The values with spin–orbit coupling rest on a further run, with no atom moved and the spins started along c. All the others leave it out.", "The hull is built from a list of measured and predicted phases of these elements, in the same method. Most of those were relaxed by a learned potential and then loosely by DFT, which in a few left the potential's cell as it was.", "The energies of the metals with a U, and of O₂, F₂ and Cl₂, each have a shift that is fitted to measured formation enthalpies.", "In our tests on halides, partly against estimated enthalpies, the method favoured trivalent Np too much, by up to 0.25 eV per atom, which bears on the energy above the hull.", "Our list of phases has no other structure of this formula, so none was compared.", "The moments on neptunium are the spins alone, without the orbital moment, which opposes the spin and is usually as large or larger. The real moments on neptunium, and their order, may be quite different, or they may vanish.", "Neptunium has no stable isotope, so this crystal is radioactive.", "The formation energy isn't corrected for spin–orbit coupling.", "In our tests on NpO₂ and PuO₂, the gap in r²SCAN+U was 0.9 to 1.4 eV too narrow (against the measured gaps in McCleskey et al., J. Appl. Phys. 113, 013515, 2013).", "With spin–orbit coupling a gap in r²SCAN+U is usually too narrow, so it needn't be nearer the real one than the gap without.", "r²SCAN+U can choose the wrong magnetic order, or give one to a crystal that really has none."], "caution": "Some of these results are doubtful; see the notes after them.", "structure": {"cell": {"a": 7.841, "c": 14.26}, "sites": [["Rb", "2b", 0, 0, 0], ["Sr", "2c", "1/3", "2/3", 0.25], ["Np", "2d", "2/3", "1/3", 0.25], ["Br", "12i", 0.0126, 0.3735, 0.6348]], "relaxed_in": "r²SCAN+U (U = 1 eV on Np)", "before_relaxation": {"source": "a calculated one from the Alexandria database", "space_group": "P-31c", "cell": {"a": 7.838, "c": 14.752}, "sites": [["Rb", "2b", 0, 0, 0], ["Sr", "2c", "1/3", "2/3", 0.25], ["Np", "2d", "2/3", "1/3", 0.25], ["Br", "12i", 0.0159, 0.3771, 0.6377]]}}, "values": {"formation_energy_eV_per_atom": -2.115, "energy_above_hull_meV_per_atom": 36, "band_gap_eV": 2.86, "gap_is_direct": false, "least_direct_gap_eV": 2.88, "density_g_per_cm3": 3.89, "volume_Å3_per_atom": 42.18, "magnetic_order": "ferromagnetic", "kind_of_order_is_decided_in_this_method": false, "net_moment_μB_per_formula_unit": 4.0, "band_gap_with_spin_orbit_eV": 2.73, "dimensions_of_bonding": 3, "is_polar": false, "nearest_neighbours_Å": {"Np–Br": 2.92, "Sr–Br": 3.05, "Rb–Br": 3.46}, "neighbours": {"Rb": "6 Br at 3.46 Å [RbBr₆ octahedron]", "Sr": "6 Br at 3.05 Å [SrBr₆ octahedron, angles 79 to 94°]", "Np": "6 Br at 2.92 Å [NpBr₆ octahedron, angles 84 to 94°]", "Br": "1 Np at 2.92 Å, 1 Sr at 3.05 Å and 1 Rb at 3.46 Å"}, "lowest_mixture_of_other_formulas": [{"formula": "Rb2NpBr5", "space_group": "Pnma", "share_of_atoms": 0.444, "formation_energy_eV_per_atom": -2.038, "structure_is_by_analogy": true}, {"formula": "SrBr2", "space_group": "Pnma", "share_of_atoms": 0.333, "formation_energy_eV_per_atom": -2.42, "structure_is_from": "the Materials Project"}, {"formula": "NpBr3", "space_group": "P6_3/m", "share_of_atoms": 0.222, "formation_energy_eV_per_atom": -1.975, "structure_is_from": "the Materials Project"}], "energy_above_that_mixture_meV_per_atom": 36}, "notes_on_the_results": {"notes": ["Through its 6 Br, Sr shares edges with 3 Np. Through its 6 Br, Np shares edges with 3 Sr. That count leaves out Rb.", "The formation energy is relative to bcc Rb, fcc Sr (ferromagnetic in r²SCAN, unlike the real metal; the moments lower that metal by about 8 meV per Sr atom), Np's fitted energy and solid Br₂.", "The magnetic order is undecided, since the lowest states are too close to rank with confidence. The spins lie 7.8 Å or more apart and hardly couple, so they would be paramagnetic at all but the lowest temperatures.", "Occupations of the f shells' natural orbitals, out of 1 for each spin, with U = 1 eV on Np: Np, majority 1.00 × 4, 0.04, 0.02 × 2 and minority 0.04, 0.03 × 2, 0.01 × 3, 0.00. These 5f orbitals are found without spin–orbit coupling, which would mix them, so the real states are combinations of them.", "The electrons with a U may settle in several states, and this is the lowest that a search found in this cell.", "The band gap is indirect, from Γ to M. Both edges of the gap belong to the majority spin. The least direct gap within one spin lies at Γ."]}, "run_times": {"relaxation_and_ground_state": ["The learned potential PET-OMat, first guess at the structure, which DFT may not use (18 atoms): 9 s on 4 vCPUs (Intel Xeon).", "r²SCAN+U single point, 7 runs (18 atoms, spin-polarised): from 48 s (12 k-points, light settings) to 1.7 min (18 k-points) on 4 vCPUs (Intel Xeon), summing to 8.9 min.", "r²SCAN+U single point, 4 runs (36 atoms, spin-polarised, light settings): from 44 s (9 k-points) to 2.6 min (16 k-points) on 16 vCPUs (Intel Xeon), summing to 6.2 min.", "r²SCAN+U search for the lowest filling of the orbitals, 2 runs (18 atoms, 4 k-points, spin-polarised, light settings): 34 to 41 s each on 4 vCPUs (Intel Xeon).", "r²SCAN+U relaxation, 3 runs (18 atoms, spin-polarised): from 68 s to 2.9 min (both of those: 75 k-points, 2 steps) on 16 vCPUs (Intel Xeon), summing to 6.4 min.", "r²SCAN+U single point with band energies, 3 runs (18 atoms, spin-polarised): from 18 s (12 k-points, bands at 10 k-points) to 65 s (75 k-points, bands at 20 k-points) on 16 vCPUs, summing to 1.8 min.", "r²SCAN+U+SOC single point with band energies, 2 runs (18 atoms, 12 k-points): 3.7 min (bands at 10 k-points) and 9.4 min (with a search for the band edges over many further k-points) on 16 vCPUs (Intel Xeon).", "Together these used 8.0 vCPU-hours."]}}